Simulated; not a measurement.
{"formula": "C11H17NO9Zn", "space_group": "P1", "property": "band gap", "method": {"name": "HSE06, without phonons or spin–orbit coupling, but for the values that name the coupling", "program": "dft", "known_error": "In our tests on crystals other than halides to which it gave 4 to 6 eV, HSE06 missed 14 measured band gaps by 0.4 eV on average, nearly always too narrow, and 28 edges of absorption by as much, either way."}, "notes": ["Coordinates of k are in the reciprocal axes of the conventional cell."], "structure": {"cell": {"a": 8.612, "b": 9, "c": 9.802, "alpha": 85.94, "beta": 80.64, "gamma": 72.07}, "sites": [["N", "1a", -0.0016, 0.002, 0.0016], ["N", "1a", 0.1811, 0.2469, 0.1106], ["H", "1a", 0.0361, 0.5464, 0.0538], ["H", "1a", 0.0532, 0.9018, 0.2537], ["H", "1a", 0.1297, 0.4006, 0.2709], ["H", "1a", 0.1525, 0.2405, 0.0143], ["H", "1a", 0.1885, 0.6261, 0.7703], ["H", "1a", 0.1673, 0.9136, 0.7009], ["H", "1a", 0.2254, 0.1403, 0.5948], ["H", "1a", 0.2111, 0.734, 0.4205], ["H", "1a", 0.2577, 0.2456, 0.4698], ["H", "1a", 0.3059, 0.5334, 0.6407], ["H", "1a", 0.308, 0.896, 0.5748], ["H", "1a", 0.3489, 0.5982, 0.9262], ["H", "1a", 0.3625, 0.1748, 0.8725], ["H", "1a", 0.5003, 0.6843, 0.4993], ["H", "1a", 0.5005, 0.4248, 0.0998], ["H", "1a", 0.5065, 0.8536, 0.208], ["H", "1a", 0.5187, 0.0638, 0.3258], ["H", "1a", 0.5614, 0.9944, 0.7094], ["H", "1a", 0.5614, 0.3481, 0.592], ["H", "1a", 0.5986, 0.7677, 0.5735], ["H", "1a", 0.603, 0.9204, 0.4124], ["H", "1a", 0.6407, 0.2532, 0.9273], ["H", "1a", 0.677, 0.1173, 0.0681], ["H", "1a", 0.7212, 0.2547, 0.6576], ["H", "1a", 0.7109, 0.6713, 0.0398], ["H", "1a", 0.7542, 0.2782, 0.0559], ["H", "1a", 0.8614, 0.019, 0.8428], ["H", "1a", 0.8672, 0.8997, 0.5626], ["H", "1a", 0.8784, 0.58, 0.1993], ["H", "1a", 0.883, 0.4523, 0.0668], ["H", "1a", 0.9195, 0.6233, 0.5392], ["H", "1a", 0.951, 0.4618, 0.4672], ["H", "1a", 1.0084, 0.9818, 0.5355], ["H", "1a", 0.9876, 0.046, 0.0971], ["Zn", "1a", 0.064, 0.4217, 0.6876], ["Zn", "1a", 0.73, 0.1603, 0.424], ["C", "1a", 0.0632, 0.357, 0.2052], ["C", "1a", 0.1012, 0.8607, 0.9677], ["C", "1a", 0.1532, 0.8002, 0.2163], ["C", "1a", 0.1918, 0.7634, 0.076], ["C", "1a", 0.2425, 0.7047, 0.3123], ["C", "1a", 0.3066, 0.137, 0.1564], ["C", "1a", 0.3183, 0.6277, 0.0345], ["C", "1a", 0.3687, 0.5692, 0.2705], ["C", "1a", 0.4041, 0.531, 0.131], ["C", "1a", 0.4204, 0.026, 0.0526], ["C", "1a", 0.4347, 0.0636, 0.9112], ["C", "1a", 0.4666, 0.4626, 0.3717], ["C", "1a", 0.5202, 0.8838, 0.0988], ["C", "1a", 0.5484, 0.9612, 0.8179], ["C", "1a", 0.6339, 0.7819, 0.0053], ["C", "1a", 0.6501, 0.8201, 0.8644], ["C", "1a", 0.7292, 0.193, 0.9958], ["C", "1a", 0.7779, 0.7133, 0.7639], ["C", "1a", 0.8883, 0.0968, 0.9101], ["C", "1a", 0.9465, 0.2819, 0.2974], ["C", "1a", 0.9574, 0.2122, 0.8184], ["C", "1a", 0.9583, 0.4926, 0.1263], ["O", "1a", 0.0729, 0.2554, 0.8511], ["O", "1a", 0.1198, 0.8101, 0.8483], ["O", "1a", 0.1943, 0.9589, 0.6092], ["O", "1a", 0.2325, 0.5239, 0.7262], ["O", "1a", 0.2461, 0.2414, 0.57], ["O", "1a", 0.3278, 0.1296, 0.28], ["O", "1a", 0.4553, 0.5111, 0.493], ["O", "1a", 0.5112, 0.787, 0.5157], ["O", "1a", 0.5562, 0.3309, 0.3292], ["O", "1a", 0.6244, 0.0105, 0.3603], ["O", "1a", 0.6281, 0.2427, 0.6169], ["O", "1a", 0.7814, 0.7559, 0.6363], ["O", "1a", 0.8732, 0.5906, 0.8078], ["O", "1a", 0.8748, 0.3427, 0.411], ["O", "1a", 0.8907, 0.2707, 0.7143], ["O", "1a", 0.9077, 0.9768, 0.5041], ["O", "1a", 0.9146, 0.1665, 0.2549], ["O", "1a", 1.0076, 0.5273, 0.506]], "relaxed_in": "r²SCAN+rVV10", "starting_structure": "a measured one from the Crystallography Open Database"}, "values": {"band_gap_eV": 4.38, "gap_type": "indirect, but nearly direct", "valence_top_at": "zone-boundary point k = (0.5, 0.5, 0.5)", "conduction_bottom_at": "Γ", "least_direct_gap_eV": 4.41, "least_direct_gap_at": "zone-boundary point k = (0.5, 0.5, 0)", "band_gap_with_spin_orbit_eV": 4.38}, "ground_state": {"method": "r²SCAN+rVV10", "program": "dft", "energy_above_hull_meV_per_atom": 110, "band_gap_eV": 3.41, "magnetic_order": "none"}, "notes_on_the_results": {"notes": ["Spin–orbit coupling doesn't change the gap in r²SCAN on this structure, and so is taken not to change HSE06's."]}, "run_times": {"this_property": ["HSE06 single point with band energies (78 atoms, 8 k-points, bands at 4 k-points): 43 s on 32 vCPUs (AMD EPYC).", "r²SCAN single point, 2 runs (78 atoms): 19 s (18 k-points) and 51 s (64 k-points) on 16 vCPUs (AMD EPYC).", "r²SCAN single point with band energies, 3 runs (78 atoms, 18 k-points): from 41 s (bands at 30 k-points) to 66 s (bands at 68 k-points) on 16 vCPUs (AMD EPYC), summing to 2.8 min.", "r²SCAN+SOC single point with band energies (78 atoms, 18 k-points, with a search for the band edges over many further k-points): 2.4 min on 16 vCPUs (AMD EPYC).", "Together these used 2.1 vCPU-hours.", "Of these, the runs added for a study of the band edges with spin–orbit coupling (methods run: r²SCAN, r²SCAN+SOC) used 1.7 vCPU-hours.", "A calculation may also rest on runs that weren't added for it."]}}